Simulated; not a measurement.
{"formula": "Sc4Fe3Ga16", "space_group": "P4/mmm", "property": "magnetic moments under pressure", "method": {"name": "r²SCAN, from cells of slightly less and more volume with the shape and atoms relaxed, at 0 K", "program": "dft", "known_error": "In our tests of r²SCAN on three strongly magnetic metals, the net moment's fall with pressure was within 12% of the measured one in two of them, but three times too small in YFe₂, and in 29 crystals whose d ln m/d ln V was 1 or more, another meta-GGA found no magnetic order in half, and typically differed by a factor of two in the rest."}, "notes": ["The remaining notes are on the crystal's structure and ground state.", "r²SCAN puts the magnetic metals Cr, Fe and Co too low in energy beside many of their compounds, so one that has been made can seem unstable, most of all where that element is among its competing phases.", "r²SCAN can give a metal moments that are too large, or that the real one lacks, and can choose the wrong order."], "structure": {"cell": {"a": 5.883, "c": 10.828}, "sites": [["Sc", "4i", 0, 0.5, 0.1902], ["Fe", "1a", 0, 0, 0], ["Fe", "2e", 0, 0.5, 0.5], ["Ga", "2g", 0, 0, 0.218], ["Ga", "2h", 0.5, 0.5, 0.195], ["Ga", "4j", 0.2822, 0.2822, 0], ["Ga", "8r", 0.2507, 0.2507, 0.3784]], "relaxed_in": "r²SCAN", "starting_structure": "a calculated one from the Alexandria database"}, "values": {"log_moment_slope_with_log_volume": 1.54, "hydrostatic_bulk_modulus_GPa": 93.8}, "ground_state": {"method": "r²SCAN", "program": "dft", "energy_above_hull_meV_per_atom": 20, "magnetic_order": "antiferromagnetic"}, "notes_on_the_results": {"notes": ["With 2% less and more volume (steps of 0.02 in ln V), and the shape and atoms relaxed, in the same magnetic order, the pressure changes by +1.96 and −1.79 GPa, which is a bulk modulus of 93.8 GPa. Each 1% of volume changes a by 0.34% and c by 0.32%.", "The integral of the spin density's size, which is 0.34 μB per atom, changes by −3.08% when squeezed and by +3.07% when stretched, so d ln m/d ln V is 1.54."]}, "run_times": {"this_property": ["r²SCAN relaxation in a fixed cell, 5 runs (46 atoms, 144 k-points, spin-polarised): from 2.9 min (1 step) to 6.4 min (3 steps) on 16 vCPUs (Intel Xeon), summing to 21 min."]}}